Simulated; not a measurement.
{"formula": "BaTaVO6", "space_group": "P3", "property": "dielectric response", "method": {"name": "r²SCAN perturbation theory, at 0 K", "program": "dft", "known_error": "In our tests against measurements, in r²SCAN, electronic permittivities under 5, in transition metals' compounds, were typically 10% off (4 crystals), and static ones under 20 were 4% off (85, mostly measured at room temperature)."}, "notes": ["The indices and the reflectance, at normal incidence, hold well below the gap and above the vibrations, and the polarisability is by Clausius and Mossotti's relation. A single permittivity is a mean over directions, and the single index and the reflectance follow from the mean electronic permittivity. The principal indices are listed lowest first, and the birefringence is their spread.", "Tensors have x along a and y in the plane of a and b, and a Born tensor is that of the atom at its site's listed position, with a row for each direction of the field. An element's sites are numbered in the structure's order.", "The listed frequencies are harmonic, at Γ and transverse, with each degenerate set given once. Stability away from Γ wasn't calculated.", "The static permittivity is for a cell that keeps its shape, so it leaves out any part from a piezoelectric strain.", "The values leave out spin–orbit coupling.", "The remaining notes are on the crystal's structure and ground state.", "In our tests on thirteen oxides of pentavalent V, the gap in r²SCAN was from 13% narrower than the measured one to 30% wider, and more often wider."], "structure": {"cell": {"a": 5.196, "c": 5.696}, "sites": [["Ba", "1a", 0, 0, 0], ["Ta", "1b", "1/3", "2/3", 0.4582], ["V", "1c", "2/3", "1/3", 0.5405], ["O", "3d", 0.398, 0.0158, 0.3049], ["O", "3d", 0.4083, 0.3977, 0.6917]], "relaxed_in": "r²SCAN", "starting_structure": "a calculated one from the Alexandria database"}, "values": {"static_permittivity": 18.9, "electronic_permittivity": 4.22, "ionic_permittivity": 14.7, "refractive_index": 2.05, "principal_refractive_indices": [1.807, 2.166, 2.166], "birefringence": 0.359, "reflectance_below_the_gap": 0.119, "electronic_polarisability_Å3_per_formula_unit": 16.5, "static_permittivity_tensor": [[23.9, 0, 0], [0, 23.9, 0], [0, 0, 8.98]], "electronic_permittivity_tensor": [[4.69, 0, 0], [0, 4.69, 0], [0, 0, 3.27]], "born_charges_e": [{"site": "Ba", "mean": 2.97, "tensor": [[2.63, 0.19, 0], [-0.19, 2.63, 0], [0, 0, 3.64]]}, {"site": "Ta", "mean": 5.54, "tensor": [[7.1, -0.19, 0], [0.19, 7.1, 0], [0, 0, 2.43]]}, {"site": "V", "mean": 5.15, "tensor": [[6.32, -0.32, 0], [0.32, 6.32, 0], [0, 0, 2.83]]}, {"site": "O1", "mean": -2.3, "tensor": [[-1.51, 0.28, -0.64], [0.16, -3.87, 0.01], [-0.61, -0.06, -1.51]]}, {"site": "O2", "mean": -2.26, "tensor": [[-3.66, 0.99, 0.57], [0.89, -1.66, 0.32], [0.51, 0.32, -1.46]]}], "infrared_active_frequencies_cm-1": [85, 106, 153, 186, 218, 231, 254, 295, 382, 485, 531, 557, 590, 691, 744, 815], "permittivity_that_each_adds": [3.73, 1.36, 0.0, 0.0, 0.02, 5.23, 0.11, 1.67, 0.5, 0.17, 0.1, 0.21, 1.59, 0.01, 0.01, 0.03], "other_optical_frequencies_cm-1": [], "highest_polar_longitudinal_frequency_cm-1": 832}, "ground_state": {"method": "r²SCAN", "program": "dft", "energy_above_hull_meV_per_atom": 78, "magnetic_order": "none"}, "notes_on_the_results": {"notes": ["Of the 14.7 that the ions add to the mean permittivity, 5.23 comes from the vibration at 231 cm⁻¹ (kinetic energy 76% O and 19% Ta), 3.73 from that at 85 cm⁻¹ (69% Ba, 16% Ta and 10% O) and 1.67 from that at 295 cm⁻¹ (60% O, 28% V and 11% Ta). The polar vibrations' mean frequency, weighted by what each adds and taken over inverse squares, is 139 cm⁻¹.", "The lowest optical vibration's kinetic energy is 69% Ba, 16% Ta and 10% O, and the highest one's 97% O."]}, "run_times": {"this_property": ["r²SCAN DFPT Γ-point phonons, permittivity and Born charges with their ground state (9 atoms, 135 k-points, further k-points of its own for the field's response): 31 s on 16 vCPUs (Intel Xeon)."]}}